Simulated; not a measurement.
{"formula": "CaZr2TeO8", "space_group": "Cmmm", "property": "point defect", "of": {"defect": "Sb on Te's site"}, "method": {"name": "r²SCAN supercell at one k-point, searched from several starting structures in PBEsol, corrected for its size, and set against HSE06's band edges", "program": "VASP 6.6.1, with our DFT code for the band edges and the permittivity, and pydefect 0.10.1 for the correction", "known_error": "Twenty-four acceptors' levels were 0.26 eV from measured ones on average, and mostly too deep, and localised holes were up to 0.8 eV too deep; formation energies were 0.5 eV off for Schottky and Frenkel pairs, nearly all in halides, and a like calculation of neutral oxygen vacancies was 0.8 eV off."}, "notes": ["Charges from +1 to −1 were calculated, in a supercell of 48 atoms whose images lie 9.5 Å apart. There, at one mean-value k-point, away from Γ, VASP relaxed nine defect structures with PBEsol, and then, with r²SCAN, the best at each charge that the defect held. A relaxation stops, often at its first step in the second functional, once it is predicted to gain under 4 meV more in the first or 8 meV in the second, and that gain is counted. One that runs out of steps may have up to 50 meV left. The size correction (after Kumagai and Oba) uses a static permittivity of 15.9 to 19.2 by axis.", "The remaining notes are on the crystal's structure and ground state.", "The gap in r²SCAN is typically 20 to 30% too narrow, by our tests."], "caution": "Some of these results are doubtful; see the notes after them.", "structure": {"cell": {"a": 6.759, "b": 6.889, "c": 6.605}, "sites": [["Ca", "2a", 0, 0, 0], ["Zr", "4l", 0, 0.5, 0.2442], ["Te", "2d", 0, 0, 0.5], ["O", "4i", 0, 0.3204, 0], ["O", "4j", 0, 0.285, 0.5], ["O", "8o", 0.195, 0, 0.2894]], "relaxed_in": "r²SCAN", "starting_structure": "a calculated one from the Alexandria database"}, "values": {"host_band_gap_eV": 3.94, "stable_charges": [0, -1], "further_charges_may_be_stable": true, "transition_levels": [{"charges": "0/-1", "above_valence_band_eV": 0.94, "below_conduction_band_eV": 3.0, "kind": "hole localised at the defect"}], "formation_energy_with_fermi_level_at_valence_band_top_eV": {"0": 1.72, "-1": 2.66}, "formation_energy_with_fermi_level_in_mid_gap_eV": 0.69, "growth_for_these_energies": {"favours_the_defect": "most", "chemical_potentials_from_elements_at_0_K_eV": {"Sb": -2.9, "Te": -1.21}, "in_equilibrium_with": ["the phases into which the crystal would decompose, in its place", "O₂ gas at 1000 K and 1 bar", "solid ZrO₂ from the Materials Project", "solid CaZrTeO₆ from our own calculations", "solid Ca₂Sb₂O₇ from the Materials Project"]}, "unpaired_electrons": {"0": 1, "-1": 0}, "capture_of_a_carrier": {"charge_before": 0, "captures": "electron", "zero_phonon_line_eV": 3.0, "relaxation_energy_eV": 1.34, "mean_phonon_energy_meV": 48, "huang_rhys_factor": 27.6, "classical_barrier_to_nonradiative_capture_eV": 0.51, "emission_peak_if_radiative_eV": 1.66, "emission_width_at_300_K_eV": 0.7}}, "ground_state": {"method": "r²SCAN", "program": "our DFT code", "energy_above_hull_meV_per_atom": 63, "magnetic_order": "none"}, "notes_on_the_results": {"notes": ["Aligned by the mean electrostatic potential, HSE06's valence-band top lies 0.80 eV below r²SCAN's, and its conduction-band bottom 0.34 eV above r²SCAN's, whose gap is 2.80 eV with the supercell's settings. These values leave out spin–orbit coupling, which hardly changes the ground state's gap. Unless it is said below, a deep level stays put while those edges move, so its depth changes by that edge's shift.", "At the level (0/−1) the hole is localised on a single O (one with 1 Sb and 2 Zr neighbours). Its energy is taken from the orbital that it empties, in the distorted cell with that orbital filled, since r²SCAN would spread it out, and moves with the valence-band top from r²SCAN to HSE06. It isn't known whether the defect can turn positive, since no starting structure put a second hole into the first one's distortion.", "At a charge of −1, it has 6 O at 1.96 to 2.03 Å, where Te had 6 O at 1.92 to 1.96 Å. At a charge of 0 the defect has the localised hole. 80% of its orbital is on one O. The O's bond to Sb, of 2.03 Å, lengthens by 0.09 Å, and its 2 bonds to Zr, of 2.17 Å, lengthen by 0.18 Å.", "These energies put the crystal 63 meV per atom above its competing phases of other formulas, so it is taken as level with them, which narrows the chemical potentials' range or fixes them.", "At a charge of 0 the defect can capture an electron from the conduction-band bottom, which frees 3.00 eV. The atoms then move, by 3.2 amu^½ Å in mass-weighted distance, and give 1.34 eV to phonons, so the emission peaks at 1.66 eV. Of that relaxation, 0.44 eV is the correction for the cell's size, mostly for the ions' polarisation beyond it. The motion and its forces are only those within the cell. By the forces that set off that motion, the phonons' mean energy is 48 meV, and so the Huang–Rhys factor is 28. That makes the band 0.60 eV wide at half its height in the cold, and 0.70 eV at 300 K. The two states' parabolas cross 0.51 eV up, which is the classical barrier to capture without light. Any error in HSE06's gap passes into these energies. Stiff modes rule the phonons' mean energy, so the Huang–Rhys factor is a lower bound. The electron is taken from its band's edge, though by this method it first traps itself in this crystal, by 0.45 eV, which would lower the zero-phonon line by as much. In our tests in GaN, this method's emission peaks were 0.15 to 0.9 eV too low.", "By this method a hole also traps itself in the perfect crystal, by 0.57 eV, so no more than the rest of its depth binds it to the defect.", "With the Fermi level at the valence-band top, the formation energy is 3.63 eV at a charge of +1. By these runs that charge is never stable, and in a larger cell the defect may not keep it.", "O₂ is taken as no richer than at 1000 K and 1 bar, and all else is at 0 K. With the Fermi level less than 1.27 eV below the conduction-band bottom its energy is below zero, so it would form until it had pushed the Fermi level back. No growth is in equilibrium with so unstable a crystal. Its own atoms' chemical potentials are on average 0.06 eV higher than those that are used, and one element's may be many times that, which would shift the formation energies, but not the levels.", "Only the nearest neighbours are listed, so longer bonds may be left out. HSE06 often makes so wide a gap too narrow, by a few tenths of an eV or, in the widest, by over 2 eV, so levels may lie further from one edge or both than is given, and one just inside the true gap may be missed. The edges' error also passes into the formation energies of charged states, and of those with a shallow or localised carrier."]}, "run_times": {"this_property": ["Our DFT code, r²SCAN single point (12 atoms, 72 k-points): 8 s on 4 vCPUs (Intel Xeon).", "Our DFT code, HSE06 single point (12 atoms, 64 k-points): 36 s on 16 vCPUs (Intel Xeon).", "Our DFT code, r²SCAN single point with band energies (12 atoms, 108 k-points, bands at 4 k-points): 10 s on 4 vCPUs (Intel Xeon).", "Our DFT code, r²SCAN DFPT Γ-point phonons, permittivity and Born charges with their ground state (12 atoms, 72 k-points, further k-points of its own for the field's response): 27 s on 16 vCPUs (AMD EPYC).", "pydefect, finite-size charge corrections, 13 runs: 2 to 4 s each on 4 vCPUs (AMD EPYC), summing to 34 s.", "Its runs, timed or not, include those on the perfect crystal, and any on an element, but not those behind its hull of competing phases."]}}